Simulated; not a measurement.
{"formula": "Fr2Pu3S6", "space_group": "C2/m", "property": "orbital make-up of the electronic states", "method": {"name": "r²SCAN+rVV10, with Löwdin's projections of the states", "program": "our DFT code", "known_error": "In our tests on 61 crystals, our DFT code and VASP agreed within 0.05 eV on a centre and 1 point on a share nine times in ten, but another choice of orbitals often changes a share by 10 to 60% of itself, and typically moves a centre by 0.1 eV, or by 0.3 for an early metal's d and 0.7 for a metal's p."}, "notes": ["Our DFT code projects the states on free atoms' orbitals, made orthogonal by Löwdin's method, and our own script averages over energy, so counts and shares are approximate.", "A shell's centre is the mean energy of the middle 80% of its filled states, over all its element's atoms, and its marks are the means around their 10% and 90% points. Its count includes its share of the bonds, so a formally empty shell has one too.", "Energies are from the Fermi level, and states are counted down to −12 eV, or −17 for Pu 6d and S 3p. A shell may have gaps between its marks, so its centre is a mean and needn't be a level. Weight in a distant band can pull a mark far out, and the centre too.", "In reality the 5f states of Pu are much changed by spin–orbit coupling and by correlation, which are left out, so their figures are only a rough guide.", "Densities of states are of both spins, and are converged to about 5%, except beside narrow peaks and in dips. Those at the Fermi level are averaged over about 0.1 eV, so beside a steep edge they take in its tail.", "The empty d shell of Fr isn't projected on, though those of Ca, Sr and Ba are. So the other atoms' figures take in part of that weight, and can read up to about a fifth higher than they would beside one of those three.", "The rest of the states lies in shells that aren't named, such as most elements' outer s, or in no orbital, as between the atoms. Most metals' empty p shells aren't projected on, so their neighbours' counts and shares take in part of that weight.", "The d shell of Pu is wide enough to take in part of the neighbours' states, so its weight in the filled states and at the Fermi level can be too high.", "The remaining notes are on the crystal's structure and ground state.", "Nearly all the compounds of Fr from which the hull is built are copies of like elements' compounds, so a missing competing phase is likelier than usual.", "A partly filled 5f shell has several states in r²SCAN, and a calculation can end in one that is up to 0.1 eV per atom above the lowest, with another gap and another ranking of the magnetic orders. In our tests, r²SCAN's volumes for metals with moments on plutonium ran from 6% too small to 10% too large.", "The ground state's moments on plutonium are the spins alone, without the orbital moments that spin–orbit coupling brings. The real moments on plutonium, and their order, may be quite different, and in many such metals they vanish.", "DFT can miss strong correlation in the 5f bands of plutonium, so the real states at the Fermi level may be quite different.", "r²SCAN+rVV10 can give a metal moments that are too large, or that the real one lacks, and can choose the wrong order."], "caution": "The crystal's structure or ground state is in some doubt; see the notes after the results.", "structure": {"cell": {"a": 7.13, "b": 12.205, "c": 8.591, "beta": 105.37}, "sites": [["Fr", "4g", 0, 0.1675, 0], ["Pu", "2c", 0, 0, 0.5], ["Pu", "4h", 0, 0.3347, 0.5], ["S", "4i", 0.2735, 0, 0.3236], ["S", "8j", 0.2244, 0.1697, 0.6724]], "relaxed_in": "r²SCAN+rVV10", "starting_structure": "a guess, made by putting other elements into another crystal's structure, with its cell estimated from like compounds, by learned potentials and a fit to DFT's volumes"}, "values": {"filled_shells": {"Pu 6d": {"electrons_per_atom": 2.1, "centre_eV": null, "lower_mark_eV": null, "upper_mark_eV": -2.3}, "Pu 5f": {"electrons_per_atom": 5.2, "centre_eV": -1.15, "lower_mark_eV": -2.5, "upper_mark_eV": -0.2}, "S 3p": {"electrons_per_atom": 4.6, "centre_eV": -2.71, "lower_mark_eV": -3.8, "upper_mark_eV": -1.7}}, "states_at_the_fermi_level_per_eV_per_atom": 0.49, "mean_states_per_eV_per_atom_in_ranges_from_the_fermi_level": {"−1.5 to 0 eV": 0.82, "−0.3 to 0 eV": 0.87, "0 to 0.3 eV": 0.4, "0 to 1.5 eV": 0.42}, "shares_at_the_fermi_level_percent": {"Pu 5f": 93, "S 3p": 4, "Pu 6d": 2, "the rest": 1}, "states_at_the_fermi_level_per_eV_per_atom_of_its_element": {"Pu 6d": 0.037, "Pu 5f": 1.66, "S 3p": 0.038}}, "ground_state": {"method": "r²SCAN+rVV10", "program": "our DFT code", "energy_above_hull_meV_per_atom": 0, "magnetic_order": "ferromagnetic"}, "notes_on_the_results": {"notes": ["Part of Pu 6d lies far down, among the s bands, which pull its lower mark down to −12.5 eV, and can pull its centre too, which comes out at −4.86 eV, so neither is given as a value.", "Within 1.5 eV of the Fermi level the density of states, per eV and atom and averaged over about 0.1 eV, is highest (1.54) at −1.10 eV. It stays above half of that from −1.48 to −0.88 eV. Within 1.5 eV of the Fermi level it is lowest (0.022) at +1.45 eV.", "The remaining notes are on the crystal's structure and ground state.", "Spin–orbit coupling takes the ground state's density of states at the Fermi level from 0.49 to 0.82 per eV per atom. So large a change may come from a sharp peak, and is then unreliable."]}, "run_times": {"this_property": ["Our DFT code, r²SCAN+rVV10 single point with density of states (11 atoms, 180 k-points, 968-point k-mesh for the density of states, spin-polarised): 4.0 min on 16 vCPUs (Intel Xeon)."]}}